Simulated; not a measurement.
{"formula": "Fe2Mo3O8", "space_group": "Cmc2_1", "property": "the paramagnet's gap, local moments and mass enhancement, from its d electrons' repulsion", "method": {"name": "DFT+DMFT, starting from the crystal as relaxed in r²SCAN+U (U = 2.5 eV on Fe and 2.7 eV on Mo)", "program": "w2dynamics 1.1.5; Quantum ESPRESSO 7.5; TRIQS 4.0.2", "settings": {"double_counting": "following", "kelvin": 600, "anion_u": true}, "run_in": "PBEsol+DMFT at 600 K", "in_general": "Dynamical mean-field theory solves open d shells' density–density repulsion by quantum Monte Carlo, without magnetic order, spin–orbit coupling or correlations between atoms. It starts from DFT, with a fixed U lowering anions' p levels. U is from linear response (±0.5 eV), and J 70% of the atom's. Gaps are mostly within 1 eV of measurement (Fe₂O₃'s is nearly doubled), γ within about threefold. Some Mott insulators stay metallic. Its bands are r²SCAN's, or PBEsol's if that loop fails, lets a d count run away or loses a high spin. In our tests its gaps on r²SCAN's and PBEsol's bands differed by up to about 0.8 eV, either way. On r²SCAN's its γ was lower in 9 of 10 metals, typically by 15%, and so further below measurement in 8. On r²SCAN's bands over a third of the high-spin oxides of Mn, Fe and Co didn't settle, and so got no values. On PBEsol's, the fluoride MnF₂'s gap is 2 to 4 eV too narrow. Quantum ESPRESSO gives the bands and U. TRIQS gives the orbitals and lattice sums, and w2dynamics the Monte Carlo, which TRIQS repeats. Our own scripts run the loop, fit the self-energy, and derive gaps, masses and γ."}, "structure": {"cell": {"a": 5.778, "b": 10.014, "c": 10.13}, "sites": [["Fe", "4a", 0, 0.1684, 0], ["Fe", "4a", 0, 0.1685, 0.4403], ["Mo", "4a", 0, 0.3548, 0.7371], ["Mo", "8b", 0.2182, 0.4275, 0.2373], ["O", "4a", 0, 0.0152, 0.8528], ["O", "4a", 0, 0.1654, 0.6345], ["O", "4a", 0, 0.3333, 0.1218], ["O", "4a", 0, 0.4996, 0.3775], ["O", "8b", 0.2342, 0.2449, 0.8471], ["O", "8b", 0.2496, 0.0826, 0.1229]], "relaxed_in": "r²SCAN+U (U = 2.5 eV on Fe and 2.7 eV on Mo)", "starting_structure": "a measured one from the Crystallography Open Database"}, "values": {"paramagnet's_state_by_DMFT_(insulator_semimetal_bad_metal_damped_metal_or_Fermi_liquid)": null, "paramagnet's_gap_by_DMFT_in_eV": null, "magnetic_ions'_share_of_the_states_at_the_poorer_edge_of_the_gap_by_DMFT_taken_as_0_if_there_is_no_gap_or_a_wide_band_sets_it_in_%": null, "mass_enhancement_by_DMFT": null, "electronic_heat_capacity_coefficient_γ_by_DMFT_per_formula_unit_in_mJ/(mol_K²)": null, "paramagnet's_largest_lasting_local_moment_along_one_axis_by_DMFT_in_μB": null, "largest_instantaneous_local_moment_along_one_axis_by_DMFT_in_μB": null}, "notes_on_the_results": {"notes": ["DFT+DMFT of the paramagnet at 600 K, by w2dynamics and TRIQS on Quantum ESPRESSO's PBEsol bands without spin. The p levels are lowered by a fixed U, from linear response in other compounds: 8 eV on O. The d shells have U from linear response and J at 70% of the free atom's: 7.3 and 0.82 eV for Fe1; 7.3 and 0.82 eV for Fe2; 3.8 and 0.53 eV for Mo1; 3.8 and 0.53 eV for Mo2. r²SCAN's bands were tried first, but the loop didn't settle in two runs.", "The paramagnet has no gap. Within a few kT of the Fermi level it has 0.44 states per eV per atom, against 1.33 in the bands. Those states are 1% Fe1 d, 2% Fe2 d, 22% Mo1 d and 46% Mo2 d. The d electrons of Fe1 and Fe2 are localised, and have few states there. The others conduct, and scatter off those moments, which makes it a damped metal. No mass is given. The ground state has a gap, which needn't be owed to its magnetic order, since this method leaves some true Mott insulators metallic, some cuprates among them.", "The d counts on the sites of Fe have drawn apart, further than a metal's density would allow if it were recalculated. So the numbers here are in doubt, and none counts as a result.", "Fe1's d shell holds 5.13 electrons with its share of the bonds (6.36 in the bands), and that number fluctuates by ±0.40. The density was held fixed, and its feedback would undo part of so large a shift. Electrons in each orbital, lowest level first (x lies along a, and z at right angles to a and b): t₂g (dz²) 1.01; t₂g 1.01; t₂g 1.01; eg 1.05; eg 1.05.", "Fe1's moment is 4.84 μB at any instant, as a root mean square along one axis, and 4.82 μB of that lasts rather than being screened. Independent electrons with these occupations would have 1.58 μB at any instant. Its d states peak at about −4.0 and +4.3 eV from the Fermi level.", "Fe2's d shell holds 6.09 electrons with its share of the bonds (6.32 in the bands), and that number fluctuates by ±0.40. Electrons in each orbital, lowest level first (x lies along a, and z at right angles to a and b): e 1.44; e 1.41; t₂ (dz²) 1.08; t₂ 1.07; t₂ 1.08.", "Fe2's moment is 3.87 μB at any instant, as a root mean square along one axis, and 3.84 μB of that lasts rather than being screened. Independent electrons with these occupations would have 1.52 μB at any instant. Its d states peak at about −2.9 and +3.6 eV from the Fermi level.", "Mo1's d shell holds 3.93 electrons with its share of the bonds (3.87 in the bands), and that number fluctuates by ±1.08. Electrons in each orbital, lowest level first: t₂g 1.16; t₂g 1.06; t₂g 0.78; eg 0.44; eg 0.48.", "Mo1's moment is 1.61 μB at any instant, as a root mean square along one axis, and 0.29 μB of that lasts rather than being screened. Independent electrons with these occupations would have 1.47 μB at any instant. Its d states peak at about −6.8, −1.4, +0.2, +1.8 and +3.7 eV from the Fermi level.", "Mo2's d shell holds 3.89 electrons with its share of the bonds (3.86 in the bands), and that number fluctuates by ±1.09. Electrons in each orbital, lowest level first: t₂g 1.15; t₂g 1.05; t₂g 0.77; eg 0.44; eg 0.48.", "Mo2's moment is 1.61 μB at any instant, as a root mean square along one axis, and 0.28 μB of that lasts rather than being screened. Independent electrons with these occupations would have 1.47 μB at any instant. Its d states peak at about −6.8, −1.5, +0.2, +1.8 and +3.7 eV from the Fermi level. Peaks that lie over 1 eV away are rough, and may merge. A broad band may give none, though it holds many states. A lasting moment is the square root of the spin's correlation over an imaginary time of ħ/2kT. In a Fermi liquid it shrinks on cooling, and under about 0.15 μB it can't be told from zero."]}, "run_times": {"this_calculation": ["Quantum ESPRESSO, DFPT@PBEsol linear-response Hubbard U with its ground state (26 atoms, 4 perturbed atoms, coarse k- and q-meshes): 4.3 h on 16 vCPUs (AMD EPYC)."]}}